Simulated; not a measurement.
{"formula": "YPdAl6", "space_group": "P4/mmm", "property": "relaxed structure and formation energy", "method": {"name": "r²SCAN", "program": "dft", "known_error": "On alloys and other crystals with few anions or none in our tests, it missed measured formation enthalpies by 0.05 eV per atom and volumes by 1.5% on average. Its competing phases and elements may have used any of our builds. Put on one zero, their energies agreed within 0.13 meV per atom in nine of ten, but about one magnetic run in fifty ended in another state."}, "notes": ["A learned potential took the relaxation's first steps, and DFT finished it. No distortion of lower symmetry was looked for, except any that an order of spins or orbitals brings, so the crystal may be unstable against one.", "The hull is built from a list of measured and predicted phases of these elements, in the same method. Most of those were relaxed by a learned potential and then loosely by DFT, which in a few left the potential's cell as it was.", "In our tests the cohesive energies of 22 transition metals missed by 0.4 eV per atom on average, and a compound carries its elements' errors in proportion.", "The states at the Fermi level are averaged over about 0.1 eV.", "A label such as Al1 counts that element's sites, in the structure's order.", "The formation energy is relative to hcp Y (ferromagnetic in r²SCAN, unlike the real metal; the moments lower that metal by about 40 meV per Y atom), fcc Pd (ferromagnetic in r²SCAN, unlike the real metal; the moments lower that metal by about 10 meV per Pd atom) and fcc Al.", "Our list of phases has no other structure of this formula, so none was compared."], "structure": {"cell": {"a": 4.18, "c": 8.568}, "sites": [["Y", "1a", 0, 0, 0], ["Pd", "1b", 0, 0, 0.5], ["Al", "2h", 0.5, 0.5, 0.1448], ["Al", "4i", 0, 0.5, 0.3318]], "relaxed_in": "r²SCAN", "before_relaxation": {"source": "a calculated one from the Alexandria database", "space_group": "P4/mmm", "cell": {"a": 4.209, "c": 8.572}, "sites": [["Y", "1a", 0, 0, 0], ["Pd", "1b", 0, 0, 0.5], ["Al", "2h", 0.5, 0.5, 0.1446], ["Al", "4i", 0, 0.5, 0.3309]]}}, "values": {"formation_energy_eV_per_atom": -0.466, "energy_above_hull_meV_per_atom": 50, "cohesive_energy_eV_per_atom": 4.19, "band_gap_eV": 0.0, "states_at_fermi_level_per_eV_per_atom": 0.19, "unenhanced_sommerfeld_coefficient_mJ_per_K2_per_mol_of_atoms": 0.45, "density_g_per_cm3": 3.96, "volume_Å3_per_atom": 18.71, "magnetic_order": "none", "dimensions_of_bonding": 3, "is_polar": false, "nearest_neighbours_Å": {"Al–Al": 2.48, "Pd–Al": 2.54, "Y–Al": 3.21}, "neighbours": {"Y": "16 Al (8 at 3.21 and 8 at 3.53 Å)", "Pd": "8 Al at 2.54 Å [cube]", "Al1": "5 Al (1 at 2.48 and 4 at 2.63 Å) and 4 Y at 3.21 Å", "Al2": "2 Pd at 2.54 Å, 7 Al (2 at 2.63, 1 at 2.88 and 4 at 2.96 Å) and 2 Y at 3.53 Å"}, "lowest_mixture_of_other_formulas": [{"formula": "Y4Pd9Al24", "space_group": "P-1", "share_of_atoms": 0.514, "formation_energy_eV_per_atom": -0.752, "structure_is_by_analogy": true}, {"formula": "YAl3", "space_group": "P6_3/mmc", "share_of_atoms": 0.278, "formation_energy_eV_per_atom": -0.468, "structure_is_from": "the Materials Project"}, {"formula": "Al", "share_of_atoms": 0.208}], "energy_above_that_mixture_meV_per_atom": 50}, "notes_on_the_results": {"notes": ["The relaxed crystal is itself among the listed phases, one built by analogy with a form of CePdAl₆.", "No moments survive from a start with parallel spins."]}, "run_times": {"relaxation_and_ground_state": ["The learned potential PET-MAD, first guess at the structure, which DFT may not use (8 atoms): 13 s on 4 vCPUs (AMD EPYC).", "r²SCAN single point, 4 runs (8 atoms): from 6 s (216 k-points, light settings) to 11 s (64 k-points, spin-polarised) on 4 vCPUs (AMD EPYC), summing to 37 s.", "r²SCAN relaxation (8 atoms, 294 k-points, 6 steps): 17 s on 4 vCPUs (AMD EPYC).", "r²SCAN single point with band energies (8 atoms, 294 k-points, bands at 158 k-points): 11 s on 4 vCPUs (AMD EPYC).", "Together these used 5.2 vCPU-minutes."]}}